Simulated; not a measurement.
{"formula": "Co2TiGa", "space_group": "Fm-3m", "property": "magnetic moments under pressure", "method": {"name": "r²SCAN, from cells of slightly less and more volume with the shape and atoms relaxed, at 0 K", "program": "dft", "known_error": "In our tests of r²SCAN on three strongly magnetic metals, the net moment's fall with pressure was within 12% of the measured one in two of them, but three times too small in YFe₂, and in 29 crystals whose d ln m/d ln V was 1 or more, another meta-GGA found no magnetic order in half, and typically differed by a factor of two in the rest."}, "notes": ["The remaining notes are on the crystal's structure and ground state.", "r²SCAN can give a metal moments that are too large, or that the real one lacks, and can choose the wrong order."], "caution": "The crystal's structure or ground state is in some doubt; see the notes after the results.", "values": {"log_moment_slope_with_log_volume": 1.9, "hydrostatic_bulk_modulus_GPa": 175}, "structure": {"cell": {"a": 5.817}, "sites": [["Co", "8c", 0.25, 0.25, 0.25], ["Ti", "4a", 0, 0, 0], ["Ga", "4b", 0.5, 0.5, 0.5]], "relaxed_in": "r²SCAN", "starting_structure": "a measured one from the Crystallography Open Database"}, "ground_state": {"method": "r²SCAN", "program": "dft", "energy_above_hull_meV_per_atom": 0, "magnetic_order": "antiferromagnetic"}, "notes_on_the_results": {"notes": ["With 2% less and more volume (steps of 0.02 in ln V), and the shape and atoms relaxed, in the same magnetic order, the pressure changes by +3.67 and −3.33 GPa, which is a bulk modulus of 175 GPa.", "The integral of the spin density's size, which is 0.67 μB per atom, changes by −3.78% when squeezed and by +3.81% when stretched, so d ln m/d ln V is 1.90.", "The remaining notes are on the crystal's structure and ground state.", "In its magnetic order, a distortion strains the crystal by up to 2.5%, which is averaged out in the structure that is given."]}, "run_times": {"this_property": ["r²SCAN relaxation in a fixed cell, 5 runs (8 atoms, 864 k-points, spin-polarised, 1 step): 28 to 40 s each on 16 vCPUs (AMD EPYC), summing to 2.9 min."]}}